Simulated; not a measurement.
{"formula": "Ca3Au4Bi", "space_group": "R-3m", "property": "electric field gradients and quadrupole couplings", "method": {"name": "r²SCAN", "program": "dft", "known_error": "These runs use's own PAW data, which differ from the ground state's."}, "notes": ["Spin–orbit coupling is left out, which can move the gradients at and beside Au and Bi. In our tests it moved some heavy elements' by next to nothing, and Bi's in Bi₂Se₃ by over half."], "structure": {"cell": {"a": 5.058, "c": 25.499}, "sites": [["Ca", "3a", 0, 0, 0], ["Ca", "6c", 0, 0, 0.2434], ["Au", "6c", 0, 0, 0.1169], ["Au", "6c", 0, 0, 0.3661], ["Bi", "3b", 0, 0, 0.5]], "relaxed_in": "r²SCAN", "starting_structure": "a calculated one from the Alexandria database"}, "values": {"sites": {"Ca1": {"Vzz_1e21_V_per_m2": -0.84, "asymmetry": 0.0, "isotope": "43Ca", "quadrupole_coupling_size_MHz": 0.826, "highest_NQR_line_MHz": 0.177}, "Ca2": {"Vzz_1e21_V_per_m2": 0.67, "asymmetry": 0.0, "isotope": "43Ca", "quadrupole_coupling_size_MHz": 0.662, "highest_NQR_line_MHz": 0.142}, "Au1": {"Vzz_1e21_V_per_m2": 6.19, "asymmetry": 0.0, "isotope": "197Au", "quadrupole_coupling_size_MHz": 81.9, "highest_NQR_line_MHz": 41.0}, "Au2": {"Vzz_1e21_V_per_m2": -6.23, "asymmetry": 0.0, "isotope": "197Au", "quadrupole_coupling_size_MHz": 82.4, "highest_NQR_line_MHz": 41.2}, "Bi": {"Vzz_1e21_V_per_m2": 23.8, "asymmetry": 0.0, "Vzz_axis": "along c (towards a neighbouring Au)", "isotope": "209Bi", "quadrupole_coupling_size_MHz": 243, "highest_NQR_line_MHz": 40.4}}}, "ground_state": {"method": "r²SCAN", "program": "dft", "energy_above_hull_meV_per_atom": 95, "magnetic_order": "none"}, "notes_on_the_results": {"notes": ["The gradients are for atoms at rest. Vzz is the tensor's principal value of largest size. A coupling is the size of eQVzz/h, for the isotope's tabulated quadrupole moment Q (Stone, IAEA, INDC(NDS)-0833, 2021, and for Bi arXiv:2503.19488). A site's number counts its element's sites in the structure's order.", "By Löwdin's projections in the DFT code, Bi's p orbital along the axis of Vzz holds 1.17 electrons, and the two across it 1.27 each on average. These counts move charge from anions to cations, so they compare only between sites with like neighbours, and to about 0.03 electron. In our tests an imbalance of under 0.2 electron followed the gradient poorly.", "The gradient at Au1 and Au2 is less sure than the known error says. Those of linear gold(I) were 11 to 38% too small, and those of square-planar gold(III) up to 1.9 mm/s off, most of all where the measured one is near zero.", "At Ca1, Ca2, Au1 and Au2, a coarser mesh of k-points may change the gradient by up to a quarter, or by 0.04 × 10²¹ V/m² where it is small."]}, "run_times": {"this_property": ["r²SCAN single point with electric field gradients (8 atoms, 2,048 k-points): 61 s on 4 vCPUs (Intel Xeon).", "r²SCAN single point with electric field gradients on a coarser k-mesh as a check (8 atoms, 1,323 k-points): 34 s on 4 vCPUs (Intel Xeon).", "r²SCAN single point (8 atoms, 500 k-points): 20 s on 4 vCPUs (AMD EPYC).", "Together these used 7.7 vCPU-minutes."]}}